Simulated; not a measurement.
{"material": "amorphous SiO₂/largely crystalline HfO₂ with an oxide layer of 75% Ta and 25% Ca", "family": "dipole layers between amorphous silica and largely crystalline hafnia", "design": {"dopant": "Ca", "codopant": "Ta", "share": 75}, "added_cations_1e14_per_cm2": {"Ca": 1.81, "Ta": 5.44}, "method": "Learned potentials made this structure. NEP89 quenched the two films, and PET-MAD relaxed them, and then, with every mass set to 25 u, melted the middle of the stack at 5000 K, held it at 3200 K for 4.5 ps, cooled it to 1400 K in 9 ps and then to 100 K, and relaxed it. r²SCAN at 500 eV (PAW, Γ point, dipole correction) then relaxed it for up to 12 steps, towards 0.12 eV/Å. Atoms tagged 0 stayed where the potentials put them, and those tagged 2 moved as one body. The undoped stacks' and crystalline oxides' values were calculated beforehand in the DFT code, with the same PAW files. A threshold shift is the vacuum step of a blank, which is the same stack with a layer of HfO₂, less this stack's.", "check_against_measurements": "This method missed its check: for six elements, differences between mean shifts were 0.32 V off, where 0.25 was allowed and predicting no change gives 0.44. That supports a large change's direction, and not its size. The other quantities are unchecked. No measured shift was compared for Ca.", "limits": "There is no silicon channel, gate metal or fixed charge, and the layer was put at the interface by hand. The potentials have no explicit long-range electrostatics. PET-MAD's energies favour large dipoles more than r²SCAN's do, so it probably exaggerates differences between layers. The slab's free faces can set its gap. The melt's height is fixed by an assumed volume for each oxide, which the added thickness mostly repeats.", "note": "This is one small glass. Its step scatters from glass to glass by 0.6 to 1.2 V, depending on the layer, so only the mean of many is a prediction. A state's shares are as the DFT code divides it among the atoms, and another division would give other shares.", "zero_of_the_shifts": "The blank only adds HfO₂ to HfO₂, which should shift nothing, yet its vacuum step lies 0.26 ± 0.05 V from that of the stack with no layer, for an unknown cause. So the zero of these shifts is unsure by about that much, and those from the blank were mostly more negative than the measured ones.", "threshold_shift_of_all_cells_V": {"mean": -0.268, "standard_error": 0.07, "cells": 128, "mean_from_the_stack_with_no_layer": -0.003}, "r2SCAN": {"vacuum_step_hafnia_less_silica_eV": -0.776, "slab_gap_eV": 3.718, "highest_filled_state_shares": {"Si": 0.0, "O": 0.94, "Hf": 0.06, "Ta": 0.0, "Ca": 0.0}, "lowest_empty_state_shares": {"Si": 0.0, "O": 0.37, "Hf": 0.15, "Ta": 0.48, "Ca": 0.01}, "threshold_shift_V": -0.85, "largest_force_left_eV_per_angstrom": 1.063, "dopants": {"Ca": {"effective_coordination_number": 5.68, "oxygen_bond_angstrom": 2.378, "share_of_its_oxygens_on_Si": 0.46, "share_of_its_oxygens_on_Hf": 0.69}, "Ta": {"effective_coordination_number": 5.0, "oxygen_bond_angstrom": 1.943, "share_of_its_oxygens_on_Si": 0.08, "share_of_its_oxygens_on_Hf": 0.73}}, "Si_O_Si_bridges": 45, "oxygens_on_one_Si": 6, "O_O_bonds": 0}, "structure_from_the_learned_potentials": {"cell_angstrom": [10.5, 10.5, 30.0], "elements": "Si Si O O Si O O Si O Si Si Si O O O O Si Si O O O O Si O O O O O Si O Si O O O O O Si O Si O Si O O O O O O O O O Si O Si Si Si Si O Si O O O O O Si Si O O O O O O Si O O O O O O Hf O O O O O Hf O O Hf O Hf O O Hf O O O Hf Hf O Hf Hf O O Hf O O O O Hf Hf O Hf Hf Hf O O O O Hf O O O O O O O Hf O Hf Hf O O Hf O O O O Hf Hf Hf O Hf O O O O O O O O O O O O Ta O Ta Ta O O O O O Ca Ta Ta O Ta Ca", "tags": "1001111011100101110100101010010110101001110001111110100011100001001110101122122121122222211111211212222112122221212111122211111121222121212111221111111111111111111111111", "positions_angstrom": [[4.825, 4.16, 14.252], [10.06, 7.42, 6.555], [2.42, 7.739, 7.693], [3.726, 8.069, 9.985], [1.849, 3.148, 13.651], [0.58, 3.513, 9.67], [5.975, 5.584, 10.309], [6.4, 3.985, 7.101], [5.734, 10.401, 11.005], [1.981, 0.526, 12.354], [8.211, 2.389, 11.628], [7.18, 6.887, 6.248], [9.618, 8.591, 7.607], [3.489, 10.483, 12.456], [2.889, 2.609, 8.617], [0.827, 9.312, 9.972], [0.362, 3.788, 11.246], [7.38, 4.89, 9.84], [6.654, 5.325, 6.159], [10.419, 5.303, 11.579], [2.307, 5.9, 5.898], [6.117, 7.909, 5.518], [4.861, 4.927, 11.289], [0.992, 3.598, 7.091], [4.138, 3.903, 10.288], [8.722, 7.001, 5.689], [9.844, 7.903, 11.487], [6.251, 1.048, 8.665], [8.091, 9.01, 7.971], [3.308, 3.581, 14.166], [3.432, 8.661, 8.543], [1.905, 1.029, 10.806], [0.796, 9.928, 12.53], [0.709, 1.144, 8.539], [9.78, 2.732, 11.847], [4.889, 4.062, 7.671], [9.258, 6.409, 11.611], [2.571, 5.163, 8.372], [4.986, 8.916, 6.143], [1.976, 7.794, 11.884], [1.567, 0.156, 9.468], [7.383, 7.112, 15.588], [0.806, 8.001, 5.651], [0.138, 6.085, 7.316], [6.625, 2.439, 6.52], [7.566, 3.673, 10.881], [8.074, 1.16, 10.592], [8.55, 6.501, 13.096], [1.706, 3.657, 12.127], [8.413, 6.073, 10.257], [3.5, 7.557, 11.472], [2.778, 10.134, 8.536], [0.706, 8.71, 11.47], [1.266, 2.675, 8.426], [3.678, 4.028, 8.737], [6.469, 0.862, 7.04], [3.757, 6.014, 11.714], [4.987, 9.939, 12.36], [5.528, 2.888, 14.957], [7.447, 4.266, 8.3], [7.717, 10.283, 6.984], [4.834, 8.659, 7.749], [3.55, 8.438, 5.456], [6.908, 0.27, 9.945], [1.484, 5.181, 7.146], [7.299, 7.582, 7.734], [1.789, 1.537, 13.564], [7.7, 9.436, 9.471], [10.435, 3.632, 17.487], [5.354, 0.035, 6.115], [4.692, 8.296, 12.338], [2.321, 7.546, 6.078], [7.877, 0.766, 17.668], [9.164, 5.124, 15.892], [3.702, 4.343, 24.493], [6.147, 7.837, 24.54], [5.136, 0.92, 20.25], [6.467, 6.085, 22.728], [7.584, 0.837, 23.008], [2.667, 8.061, 20.821], [3.746, 6.082, 22.532], [2.655, 7.921, 17.359], [0.506, 9.189, 19.403], [9.001, 9.585, 22.531], [7.584, 4.336, 23.014], [8.955, 7.838, 24.489], [3.701, 0.838, 24.483], [2.335, 7.834, 23.01], [6.142, 0.833, 24.533], [8.981, 2.541, 20.445], [10.312, 1.096, 19.959], [7.791, 4.324, 20.92], [9.244, 9.704, 20.35], [5.559, 8.151, 20.641], [8.948, 0.839, 24.485], [2.647, 0.411, 16.827], [6.144, 1.098, 18.453], [10.249, 6.085, 24.117], [5.05, 2.814, 18.4], [2.336, 4.336, 23.014], [5.0, 9.583, 24.112], [6.466, 2.587, 22.726], [1.221, 9.586, 22.73], [6.332, 4.506, 19.114], [7.445, 1.981, 12.964], [6.146, 4.332, 24.544], [0.585, 6.368, 14.888], [8.994, 2.59, 22.532], [4.998, 6.084, 24.12], [2.332, 0.837, 23.012], [3.745, 2.593, 22.534], [9.153, 5.918, 20.495], [7.587, 7.835, 23.014], [1.431, 4.463, 19.074], [1.216, 6.085, 22.723], [0.678, 6.089, 17.747], [5.424, 6.368, 18.27], [8.229, 7.884, 20.812], [3.791, 2.665, 20.369], [8.953, 4.343, 24.49], [3.748, 9.583, 22.528], [1.215, 2.586, 22.723], [7.91, 0.741, 20.793], [2.882, 5.983, 18.934], [10.209, 4.137, 20.126], [7.807, 6.054, 19.034], [6.802, 1.262, 14.667], [8.362, 9.009, 18.56], [10.248, 9.584, 24.119], [3.894, 6.331, 16.992], [0.897, 7.833, 24.54], [0.891, 0.837, 24.541], [4.997, 2.586, 24.119], [7.79, 2.927, 18.82], [0.896, 4.333, 24.54], [5.098, 4.144, 20.556], [3.704, 7.836, 24.482], [1.47, 0.606, 18.788], [10.246, 2.586, 24.117], [6.711, 7.81, 19.136], [0.49, 6.611, 20.149], [4.212, 9.614, 20.555], [6.471, 9.584, 22.72], [8.994, 6.087, 22.531], [5.807, 10.198, 13.698], [0.834, 3.594, 14.785], [6.849, 4.389, 17.059], [5.491, 9.478, 18.445], [2.3, 2.546, 18.715], [4.763, 5.55, 15.11], [9.682, 8.322, 15.974], [5.404, 4.398, 12.725], [2.635, 4.682, 16.686], [2.572, 0.82, 20.82], [9.026, 9.943, 16.849], [5.237, 0.65, 16.616], [9.058, 6.833, 14.986], [8.476, 3.57, 16.932], [2.35, 4.068, 20.836], [8.102, 10.338, 15.265], [0.06, 0.359, 17.271], [4.548, 8.21, 15.962], [8.252, 2.442, 15.564], [3.638, 2.484, 16.542], [3.975, 9.613, 17.107], [0.753, 5.02, 16.154], [3.007, 9.655, 18.903], [1.797, 7.621, 19.209], [5.751, 7.512, 14.283]]}, "structure_after_r2SCAN": {"cell_angstrom": [10.5, 10.5, 30.0], "elements": "Si Si O O Si O O Si O Si Si Si O O O O Si Si O O O O Si O O O O O Si O Si O O O O O Si O Si O Si O O O O O O O O O Si O Si Si Si Si O Si O O O O O Si Si O O O O O O Si O O O O O O Hf O O O O O Hf O O Hf O Hf O O Hf O O O Hf Hf O Hf Hf O O Hf O O O O Hf Hf O Hf Hf Hf O O O O Hf O O O O O O O Hf O Hf Hf O O Hf O O O O Hf Hf Hf O Hf O O O O O O O O O O O O Ta O Ta Ta O O O O O Ca Ta Ta O Ta Ca", "tags": "1001111011100101110100101010010110101001110001111110100011100001001110101122122121122222211111211212222112122221212111122211111121222121212111221111111111111111111111111", "positions_angstrom": [[5.108, 4.032, 14.1], [10.06, 7.42, 6.555], [2.42, 7.739, 7.693], [3.772, 8.038, 9.962], [2.069, 3.194, 13.466], [0.557, 3.544, 9.631], [6.073, 5.579, 10.242], [6.4, 3.985, 7.101], [5.809, 10.44, 11.013], [2.113, 0.522, 12.382], [8.328, 2.337, 11.522], [7.18, 6.887, 6.248], [9.618, 8.591, 7.607], [3.645, 10.561, 12.569], [2.889, 2.609, 8.617], [0.834, 9.311, 10.017], [0.404, 3.745, 11.232], [7.496, 4.91, 9.823], [6.654, 5.325, 6.159], [10.379, 5.202, 11.703], [2.307, 5.9, 5.898], [6.117, 7.909, 5.518], [4.983, 4.92, 11.232], [0.992, 3.598, 7.091], [4.184, 3.926, 10.263], [8.722, 7.001, 5.689], [9.968, 7.844, 11.608], [6.251, 1.048, 8.665], [8.091, 9.01, 7.971], [3.568, 3.502, 13.962], [3.432, 8.661, 8.543], [2.012, 0.97, 10.815], [0.968, 9.888, 12.588], [0.709, 1.144, 8.539], [9.907, 2.597, 11.808], [4.889, 4.062, 7.671], [9.294, 6.383, 11.677], [2.571, 5.163, 8.372], [4.986, 8.916, 6.143], [2.081, 7.752, 11.868], [1.572, 0.149, 9.48], [7.634, 7.452, 15.733], [0.806, 8.001, 5.651], [0.138, 6.085, 7.316], [6.625, 2.439, 6.52], [7.775, 3.705, 10.844], [8.19, 1.181, 10.4], [8.51, 6.528, 13.143], [1.854, 3.637, 11.934], [8.5, 6.12, 10.27], [3.608, 7.544, 11.467], [2.778, 10.134, 8.536], [0.806, 8.686, 11.518], [1.266, 2.675, 8.426], [3.678, 4.028, 8.737], [6.469, 0.862, 7.04], [3.93, 6.015, 11.754], [5.122, 9.954, 12.393], [5.781, 2.75, 14.788], [7.447, 4.266, 8.3], [7.717, 10.283, 6.984], [4.834, 8.659, 7.749], [3.55, 8.438, 5.456], [6.953, 0.28, 9.924], [1.484, 5.181, 7.146], [7.299, 7.582, 7.734], [1.853, 1.589, 13.532], [7.692, 9.407, 9.468], [10.66, 3.545, 17.111], [5.354, 0.035, 6.115], [4.782, 8.323, 12.308], [2.321, 7.546, 6.078], [7.988, 1.232, 16.614], [9.34, 5.175, 15.773], [4.163, 4.261, 24.171], [6.608, 7.755, 24.219], [5.6, 0.793, 19.953], [6.928, 6.004, 22.407], [8.044, 0.756, 22.687], [3.063, 8.024, 20.494], [4.207, 6.0, 22.211], [2.928, 7.822, 17.101], [0.826, 9.156, 18.984], [9.461, 9.503, 22.21], [8.045, 4.255, 22.693], [9.415, 7.756, 24.168], [4.162, 0.756, 24.162], [2.796, 7.753, 22.689], [6.603, 0.751, 24.212], [9.4, 2.505, 20.143], [10.725, 1.06, 19.666], [8.221, 4.273, 20.576], [9.631, 9.69, 20.066], [5.985, 8.051, 20.268], [9.409, 0.758, 24.163], [2.877, 0.286, 16.486], [6.507, 1.006, 18.109], [10.709, 6.003, 23.796], [5.352, 2.621, 18.098], [2.796, 4.255, 22.693], [5.461, 9.501, 23.79], [6.926, 2.506, 22.405], [1.681, 9.504, 22.409], [6.776, 4.425, 18.816], [7.437, 1.823, 12.723], [6.607, 4.25, 24.222], [0.719, 6.545, 14.81], [9.455, 2.509, 22.211], [5.458, 6.002, 23.798], [2.793, 0.755, 22.691], [4.206, 2.511, 22.212], [9.549, 5.878, 20.148], [8.048, 7.753, 22.692], [1.899, 4.349, 18.775], [1.677, 6.003, 22.402], [0.921, 6.038, 17.678], [5.788, 6.258, 17.971], [8.652, 7.869, 20.365], [4.228, 2.521, 20.051], [9.413, 4.261, 24.168], [4.209, 9.501, 22.206], [1.676, 2.504, 22.401], [8.36, 0.699, 20.542], [3.242, 5.938, 18.705], [10.625, 4.114, 19.757], [8.184, 6.017, 18.69], [7.173, 1.158, 14.559], [8.451, 9.535, 18.25], [10.708, 9.503, 23.798], [4.194, 6.242, 16.776], [1.358, 7.751, 24.218], [1.352, 0.755, 24.22], [5.458, 2.504, 23.798], [8.075, 2.635, 18.618], [1.356, 4.251, 24.219], [5.544, 3.99, 20.227], [4.165, 7.754, 24.161], [1.806, 0.53, 18.444], [10.707, 2.504, 23.796], [7.081, 7.781, 18.733], [0.833, 6.712, 20.05], [4.616, 9.517, 20.213], [6.932, 9.502, 22.399], [9.455, 6.006, 22.21], [6.051, 10.071, 13.679], [1.062, 3.851, 14.497], [7.206, 4.123, 16.795], [5.759, 9.356, 18.09], [2.669, 2.438, 18.383], [5.084, 5.408, 14.97], [10.008, 8.344, 16.032], [5.644, 4.326, 12.58], [2.811, 4.635, 16.534], [3.012, 0.732, 20.505], [9.349, 10.013, 16.464], [5.488, 0.516, 16.313], [9.22, 6.873, 14.996], [8.78, 3.221, 16.552], [2.798, 3.947, 20.502], [8.644, 10.252, 14.746], [0.266, 0.547, 16.973], [4.786, 8.054, 15.669], [8.646, 2.686, 14.843], [3.89, 2.347, 16.27], [4.243, 9.511, 16.774], [0.919, 5.091, 15.982], [3.358, 9.637, 18.583], [2.09, 7.553, 18.945], [6.121, 7.387, 14.069]]}, "run_times": ["melt and quench of 2 cells with the learned potential PET-MAD, 64 runs (169 atoms): 2,121 to 4,996 s each on 4 vCPUs (AMD EPYC, Intel Xeon).", "r²SCAN relaxation, 128 runs (169 atoms): 104 to 1,045 s each on 16 vCPUs (AMD EPYC, Intel Xeon).", "HSE06 single point, 4 runs (169 atoms): 406 to 755 s each on 16 vCPUs (AMD EPYC)."]}